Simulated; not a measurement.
{"formula": "SrZn2N2", "space_group": "C2/m", "property": "band gap under pressure", "method": {"name": "r²SCAN, from cells of slightly less and more volume with the shape and atoms relaxed, at 0 K", "program": "dft", "known_error": "In our tests of r²SCAN on nine mostly stiff crystals without moments, the gap's dE/d ln V was on average 1.0 eV from the measured one and its dE/dP 7 meV per GPa, though a soft crystal's error per GPa can be many times that."}, "structure": {"cell": {"a": 6.32, "b": 10.253, "c": 6.263, "beta": 90.06}, "sites": [["Sr", "2a", 0, 0, 0], ["Sr", "4h", 0, 0.1759, 0.5], ["Zn", "4i", 0.3712, 0, 0.6501], ["Zn", "8j", 0.1422, 0.3372, 0.8627], ["N", "4i", 0.2654, 0, 0.3221], ["N", "8j", 0.1947, 0.3326, 0.1961]], "relaxed_in": "r²SCAN", "starting_structure": "a calculated one from the Alexandria database"}, "values": {"gap_slope_with_pressure_meV_per_GPa": 42.1, "gap_slope_with_log_volume_eV": -4.97, "least_direct_gap_slope_with_log_volume_eV": -4.97, "hydrostatic_bulk_modulus_GPa": 118}, "ground_state": {"method": "r²SCAN", "program": "dft", "energy_above_hull_meV_per_atom": 32, "band_gap_eV": 0.93, "magnetic_order": "none"}, "notes_on_the_results": {"notes": ["With 2% less and more volume (steps of 0.02 in ln V), and the shape and atoms relaxed, the pressure changes by +2.47 and −2.25 GPa, which is a bulk modulus of 118 GPa. Each 1% of volume changes a by 0.33%, b by 0.37% and c by 0.30%, and the angles too.", "The r²SCAN gap changes by +100 meV when squeezed and by −99 meV when stretched, so dE/d ln V is −4.97 eV and dE/dP is 42.1 meV per GPa.", "The gap stays direct, so the least direct gap has nearly the same slope.", "The remaining notes are on the crystal's structure and ground state.", "The crystal lies 32 meV per atom above another structure of this formula, one from the Materials Project in space group P-3m1.", "At its size, the gap in r²SCAN is typically 20 to 40% too narrow, by our tests, and can be under half the real one."]}, "run_times": {"this_property": ["r²SCAN relaxation in a fixed cell, 7 runs (15 atoms, 180 k-points): from 18 s (4 steps) to 31 s (5 steps) on 16 vCPUs (Intel Xeon), summing to 2.7 min.", "r²SCAN single point with band energies (15 atoms, 48 k-points, bands at 60 k-points): 30 s on 4 vCPUs (Intel Xeon).", "r²SCAN single point with band energies, 2 runs (15 atoms, 5×5×5 k-mesh): 11 s (bands at 51 k-points) and 12 s (bands at 60 k-points) on 16 vCPUs (Intel Xeon).", "Together these used 52 vCPU-minutes."]}}